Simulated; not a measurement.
{"formula": "Yb2O2(CN2)", "space_group": "P-3m1", "property": "Bader charges", "method": {"name": "r²SCAN, with Bader's analysis of the density", "program": "our DFT code", "known_error": "In our tests on over 100 crystals, our DFT code's and VASP's mean charges of an element differed by 0.01 e in the median, and by about 0.3 e at most, in perchlorates, where our DFT code's match a calculation with all the electrons."}, "notes": ["A Bader charge is not an oxidation state: in a salt it's usually smaller, and in an alloy it also counts how the atoms share the space.", "Our own script averages the atoms' charges, and gives any maximum of the density on a bond between two like atoms of a non-metal or metalloid to those atoms.", "The values leave out spin–orbit coupling.", "The remaining notes are on the crystal's structure and ground state.", "r²SCAN binds trivalent Yb too weakly, by about 0.6 eV for each Yb atom beyond its usual error, and divalent YbCl₂ by 0.4, in our tests against measurement. It also puts Yb's filled 4f levels too high, which narrows the gap of a compound of divalent Yb or closes it.", "The ground state's two gaps alone don't show whether spin–orbit coupling has inverted the bands.", "Beside the open 4f shell of trivalent Ce, Eu or Yb, the gap in r²SCAN usually opens at the 4f levels, and was 4 to 8 times too narrow in our tests on five oxides.", "r²SCAN can choose the wrong magnetic order, or give one to a crystal that really has none."], "caution": "The crystal's structure or ground state is in some doubt; see the notes after the results.", "values": {"mean_charges_e": {"Yb": 2.15, "C": 1.76, "O": -1.37, "N": -1.65}, "mean_basin_volumes_Å3": {"Yb": 12.5, "C": 7.3, "O": 13.0, "N": 17.1}}, "structure": {"cell": {"a": 3.638, "c": 8.073}, "sites": [["Yb", "2d", "1/3", "2/3", 0.3226], ["C", "1a", 0, 0, 0], ["O", "2d", "1/3", "2/3", 0.6025], ["N", "2c", 0, 0, 0.1519]], "relaxed_in": "r²SCAN", "starting_structure": "a calculated one from the Materials Project"}, "ground_state": {"method": "r²SCAN", "program": "our DFT code", "energy_above_hull_meV_per_atom": 0, "magnetic_order": "ferromagnetic", "kind_of_order_is_decided_in_this_method": false}, "notes_on_the_results": {"notes": ["The remaining notes are on the crystal's structure and ground state.", "The magnetic order is undecided, since the lowest states are too close to rank with confidence.", "The gap depends on the order: in r²SCAN and on the same k-points, another state, with opposed spins and no net moment, has a gap that is 0.11 eV wider."]}, "run_times": {"this_property": ["Our DFT code, r²SCAN single point with Bader charges (7 atoms, 576 k-points, spin-polarised): 37 s on 4 vCPUs (AMD EPYC)."]}}